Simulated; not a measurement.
{"formula": "K2WOCl5", "space_group": "I4mm", "property": "a calculation that gave no result", "of": {"calculation": "magnetocrystalline anisotropy", "settings": {"functional": "r2SCAN", "self-consistent": false}}, "method": {"name": "magnetocrystalline anisotropy, for the crystal as relaxed in r²SCAN+U+rVV10 (U = 3 eV on W)", "program": "dft"}, "notes": ["The remaining notes are on the crystal's structure and ground state.", "The magnetic orders were compared without spin–orbit coupling, which is strong on W, and can change which is lowest.", "r²SCAN+U+rVV10 can choose the wrong magnetic order, or give one to a crystal that really has none.", "A U can give moments to a compound with one d electron that really has none, as it does the metal SrVO₃, and VO₂, whose ions really pair."], "caution": "The crystal's structure or ground state is in some doubt; see the notes after the results.", "structure": {"cell": {"a": 6.925, "c": 9.291}, "sites": [["K", "4b", 0, 0.5, 0], ["W", "2a", 0, 0, 0.2273], ["O", "2a", 0, 0, 0.0436], ["Cl", "2a", 0, 0, 0.4976], ["Cl", "8c", 0.2442, 0.2442, 0.2522]], "relaxed_in": "r²SCAN+U+rVV10 (U = 3 eV on W)", "starting_structure": "a calculated one from the Alexandria database"}, "ground_state": {"method": "r²SCAN+U+rVV10", "program": "dft", "energy_above_hull_meV_per_atom": 0, "magnetic_order": "antiferromagnetic"}, "notes_on_the_results": {"notes": ["The anisotropy is not settled, since the spins' response to spin–orbit coupling could not be solved in second variation. Self-consistent runs, which don't need that response, weren't made.", "The remaining notes are on the crystal's structure and ground state.", "The gap in r²SCAN+U+rVV10 may be too narrow, but a U on Mo or W can also open a gap in a crystal that is really a metal."]}, "run_times": {"this_calculation": ["r²SCAN single point with force-theorem magnetic anisotropy, stopped by an error (18 atoms, 32 k-points, spin-polarised): 2.0 min on 16 vCPUs (Intel Xeon).", "r²SCAN single point (18 atoms, 32 k-points, spin-polarised): 1.9 min on 4 vCPUs (Intel Xeon).", "pymatgen, Ewald sums of magnetic dipoles: 2 s on 4 vCPUs (AMD EPYC).", "Together these used 40 vCPU-minutes."]}}